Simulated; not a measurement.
{"formula": "NaMnInBr4", "space_group": "P2_1/m", "property": "band gap", "method": {"name": "HSE06, without phonons or spin–orbit coupling", "program": "dft", "known_error": "We have no test on such magnets, and in our tests on 44 magnetic insulators of 3d metals HSE06 missed the measured gap by 0.7 eV on average."}, "notes": ["Whether the gap is direct is judged in the zone of the magnetic cell, which is twice as large as the crystal's primitive cell and folds its bands.", "Excitations within a partly filled d shell can absorb light far below this gap.", "HSE06 with spin–orbit coupling isn't set up here for magnets.", "Spin–orbit coupling, which is left out, may change this gap.", "The remaining notes are on the crystal's structure and ground state.", "r²SCAN+U+rVV10 can choose the wrong magnetic order, or give one to a crystal that really has none."], "values": {"band_gap_eV": 3.8, "gap_type": "indirect", "least_direct_gap_eV": 3.98, "band_gap_with_spin_orbit_eV": null, "sizes_of_the_largest_moments_within_atomic_spheres_μB": {"Mn": 4.4}}, "structure": {"cell": {"a": 7.051, "b": 7.345, "c": 8.708, "beta": 107.26}, "sites": [["Na", "2e", 0.2243, 0.25, 0.0605], ["Mn", "2e", 0.7666, 0.25, 0.1799], ["In", "2e", 0.229, 0.25, 0.5551], ["Br", "2e", 0.5364, 0.25, 0.9007], ["Br", "2e", 0.5729, 0.25, 0.3769], ["Br", "4f", -0.0117, 0.0076, 0.774]], "relaxed_in": "r²SCAN+U+rVV10 (U = 1.7 eV on Mn)", "starting_structure": "a calculated one from the Alexandria database"}, "ground_state": {"method": "r²SCAN+U+rVV10", "program": "dft", "energy_above_hull_meV_per_atom": 75, "band_gap_eV": 3.27, "magnetic_order": "antiferromagnetic"}, "run_times": {"this_property": ["HSE06 single point with band energies (28 atoms, 9 k-points, bands at 10 k-points, spin-polarised): 87 s on 32 vCPUs (Intel Xeon)."]}}